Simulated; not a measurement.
{"property": "formation energy and charge levels of a defect in a 2D semiconductor or insulator", "host": "monolayer WS₂ (2H)", "formula": "WS2", "defect": "Pd on a site of W beside a vacancy on a site of S", "symbol": "Pd_W–v_S", "series": ["Atoms on a site of W, beside a vacancy on a site of S, in monolayer WS₂, with what is put in changing", "Monolayers with Pd on the site of a cation beside a vacancy on the site of an anion, with the host changing"], "method": "Plane-wave PAW DFT in our DFT code, on a free-standing monolayer that repeats only in its plane, with no symmetry and no vibrations. r²SCAN+rVV10 made 92 rough relaxations in a cell of 48 sites at one k-point, from different sites, remade bonds, random moves and net spins, and from the lowest neutral shapes among 120 relaxations in a learned potential. The search had no starts from the learned potential PET-MAD. In 3,051 other cases its starts gave a neutral form over 0.1 eV (4% of a typical gap) below the other first starts' in 1.0%, and such a form of another defect in 2.4%. That test covered only neutral states. r²SCAN+rVV10 relaxed the lowest few at each charge in the main cell of 108 sites at Γ, and HSE06, which has no dispersion here, relaxed the lowest few of those, and each charge's shape at the next. r²SCAN+rVV10 also tried HSE06's lowest. rev-vdW-DF2 relaxed only r²SCAN+rVV10's lowest, or failing that HSE06's. Each of these three functionals has its own lattice, which is held. Forces were brought under 0.025 eV/Å. The charges from −2 to +2 were tried. The screened hybrid is a single point on HSE06's structure. It is r²SCAN with a share of exact exchange that follows the sheet's calculated screening, from 7% at short range to 100% at long range. Spin–orbit coupling is only in the values that name it, which are single points with any moment along the normal. Each listed charge's lowest state in the main cell was tested by our DFT code's search for lower electronic states. A charged cell is corrected to a lone defect by our own form of the dielectric-slab correction (after Komsa and others, Phys. Rev. X 4, 031044), with r²SCAN+rVV10's static polarisabilities and the far atoms' potentials.", "lab_check_and_known_error": "This kind missed its lab check for levels, sites and ionisation energies, and passed it for the type of doping. The levels were measured by tunnelling in Mo and W dichalcogenides on substrates, while these sheets are free, and are themselves uncertain by 0.1 to 0.35 eV. With spin–orbit shifts added, HSE06's one-electron levels missed 21 measured depths by 0.30 eV on average (14% of the gap, against a mark of 10%), mostly by being shallower, and ordered 87% of clearly different pairs rightly. Its charge transition levels missed 12 by 0.29 eV (15%), the screened hybrid's by 0.27 (14%), and both ordered only 55% rightly. HSE06 had the measured type of doping in 24 of 26 cases, and the site, shape or spin in 10 of 14, some of them measured on thicker crystals, and two hosts' ionisation energies missed by 3% on average. Before doubtful measurements were set aside those were 25 of 29, 10 of 15 and, for three hosts, 6%. No formation energy was checked against a measurement. In r²SCAN+rVV10, and mostly in Mo and W dichalcogenides, a cell about twice as large moved formation energies and levels by 0.02 eV on average (under 1% of the mean energy or gap), though a shallow carrier's can move by 0.2. In that functional VASP repeated 49 formation energies to 0.02 eV on average (0.7% of their mean size), and 99 levels to under 0.01 eV (0.3% of the gap). In 59 cases from across this kind, a search with three times the starts found an HSE06 state that was over 0.1 eV lower (4% of a typical gap) at 10 of 195 charges, by up to 0.85 eV, though at none in a Mo or W dichalcogenide.", "definitions": "A defect counts as named while its guests stay near their sites and no other atom leaves its own by most of a bond. Other defects of the same atoms, such as swaps, weren't searched in full. Charge transition levels are thermodynamic, between the lowest shapes and spins found at each charge, and include the weakly screened energy of charging a sheet in vacuum. Of the band gaps, only the screened hybrid's and G₀W₀'s have that energy too, so a level just beyond another method's edge (a negative depth) can be inside a free sheet's gap. The screened hybrid's depths can be a few tenths of an eV too large, as its gap is mostly wider than G₀W₀'s and lacks spin–orbit coupling. A substrate or a dielectric would narrow the gap, and make donors and acceptors shallower. A carrier spreads over the cell if its mean weight on the outer half of the atoms is over 60% of that on all. A charge that is only such a carrier isn't counted, and a method that doesn't hold a charge has no value for its levels. A defect that is positive at mid-gap acts as a donor, and one that is negative as an acceptor, while a neutral one may still be a deep trap. There two charges are given where a level lies within 0.1 eV, and a neutral defect's spread carrier counts as given up. The screening length is 2π times the in-plane polarisability. One-electron levels are Kohn–Sham eigenvalues above that method's valence band, aligned by the far atoms with no charge correction. They're among the ten bands on either side of the last filled one, less those that spread over the cell. Without spin or spin–orbit coupling each holds two electrons. HSE06's solid reservoirs have r²SCAN+rVV10's cells, which are scaled to its own minimum unless they hold layers, chains or molecules. In a limit that is rich in one of the host's elements, the monolayer sets the other's, and no further compound is considered. A method in which the monolayer is unstable against its elements has no such limits. Heights count from the bent sheet, and nearest atoms are in Å from the defect's middle, with z along the normal. Moments are Hirshfeld's. A small v is a vacancy.", "notes": ["HSE06 suits metals poorly, so its formation energies that rest on metallic Pd are less sure, though the levels don't rest on that. In HSE06, r²SCAN+rVV10 and rev-vdW-DF2 that metal has a cohesion of about 3.0, 4.4 and 4.0 eV an atom.", "In HSE06 the level to the charge +2 lies well inside the valence band, and isn't listed.", "In the screened hybrid the charge -2 is stable over less than 0.15 eV, which is within the method's error."], "host_values": {"lattice_constants_Å": {"HSE06": [3.159], "r²SCAN+rVV10": [3.17], "rev-vdW-DF2": [3.173]}, "bonds_in_HSE06_Å": {"W–S": [2.4]}, "band_gap_eV": {"HSE06": 2.36, "screened hybrid": 2.93, "r²SCAN+rVV10": 1.97, "rev-vdW-DF2": 1.86, "r²SCAN+rVV10 with spin–orbit coupling": 1.71, "G₀W₀ from r²SCAN, on HSE06's structure": 2.7}, "valence_band_from_the_vacuum_eV": {"HSE06": -6.11, "screened hybrid": -6.43, "r²SCAN+rVV10": -5.95, "rev-vdW-DF2": -5.93, "r²SCAN+rVV10 with spin–orbit coupling": -5.72}, "static_screening_length_in_r²SCAN+rVV10_Å": 37.7, "formation_energy_eV_per_formula_unit": {"HSE06": -2.74, "r²SCAN+rVV10": -2.55, "rev-vdW-DF2": -2.49}}, "formation_energy_when_neutral_eV": {"from fcc Pd, bcc W and α-S": {"HSE06": 6.39, "r²SCAN+rVV10": 6.35, "rev-vdW-DF2": 6.15}, "on the two limits": "They are lower bounds, since a guest's own compounds with the host's elements may form first, which can raise them by several eV.", "W-rich, with Pd from fcc Pd": {"HSE06": 5.02, "r²SCAN+rVV10": 5.07, "rev-vdW-DF2": 4.9}, "S-rich, with Pd from fcc Pd": {"HSE06": 3.64, "r²SCAN+rVV10": 3.8, "rev-vdW-DF2": 3.66}}, "energy_to_part_it_into_its_two_neutral_defects_eV": {"HSE06": 1.81, "r²SCAN+rVV10": 1.68, "rev-vdW-DF2": 1.58}, "charge_with_the_Fermi_level_at_mid_gap": {"HSE06": "0", "screened hybrid": "0", "r²SCAN+rVV10": "0", "rev-vdW-DF2": "0"}, "charges_stable_within_the_gap": {"HSE06": [1, 0, -1], "screened hybrid": [1, 0, -1, -2]}, "charge_transition_levels": [{"transition": "(+1/0)", "from_the_vacuum_eV": {"HSE06": -5.62, "screened hybrid": -5.62, "r²SCAN+rVV10": -5.61, "rev-vdW-DF2": -5.68, "r²SCAN+rVV10 with spin–orbit coupling": -5.61}, "above_the_valence_band_eV": {"HSE06": 0.49, "screened hybrid": 0.81, "r²SCAN+rVV10": 0.34, "rev-vdW-DF2": 0.25, "r²SCAN+rVV10 with spin–orbit coupling": 0.11}, "below_the_conduction_band_eV": {"HSE06": 1.87, "screened hybrid": 2.12, "r²SCAN+rVV10": 1.64, "rev-vdW-DF2": 1.62, "r²SCAN+rVV10 with spin–orbit coupling": 1.6}}, {"transition": "(0/-1)", "from_the_vacuum_eV": {"HSE06": -4.39, "screened hybrid": -4.47, "r²SCAN+rVV10": -4.47, "rev-vdW-DF2": -4.57, "r²SCAN+rVV10 with spin–orbit coupling": -4.45}, "above_the_valence_band_eV": {"HSE06": 1.72, "screened hybrid": 1.96, "r²SCAN+rVV10": 1.48, "rev-vdW-DF2": 1.36, "r²SCAN+rVV10 with spin–orbit coupling": 1.27}, "below_the_conduction_band_eV": {"HSE06": 0.64, "screened hybrid": 0.96, "r²SCAN+rVV10": 0.49, "rev-vdW-DF2": 0.51, "r²SCAN+rVV10 with spin–orbit coupling": 0.44}}, {"transition": "(-1/-2)", "from_the_vacuum_eV": {"HSE06": -3.58, "screened hybrid": -3.58, "r²SCAN+rVV10": -3.59, "rev-vdW-DF2": -3.68, "r²SCAN+rVV10 with spin–orbit coupling": -3.59}, "above_the_valence_band_eV": {"HSE06": 2.53, "screened hybrid": 2.85, "r²SCAN+rVV10": 2.37, "rev-vdW-DF2": 2.25, "r²SCAN+rVV10 with spin–orbit coupling": 2.14}, "below_the_conduction_band_eV": {"HSE06": -0.17, "screened hybrid": 0.08, "r²SCAN+rVV10": -0.39, "rev-vdW-DF2": -0.39, "r²SCAN+rVV10 with spin–orbit coupling": -0.43}}], "agreement_of_the_methods": "HSE06, r²SCAN+rVV10 and rev-vdW-DF2 agree on the sign of the formation energy from the elements, and span 0.24 eV, or 4% of the largest. HSE06, screened hybrid, r²SCAN+rVV10 and rev-vdW-DF2 agree on its charge at mid-gap. From the vacuum, the 4 functionals' (+1/0) levels span 0.07 eV, or 3% of HSE06's gap. From the vacuum, the 4 functionals' (0/-1) levels span 0.18 eV, or 8% of HSE06's gap. From the vacuum, the 4 functionals' (-1/-2) levels span 0.10 eV, or 4% of HSE06's gap.", "states": [{"charge": 1, "method": "HSE06", "net_spin_μB": 1, "structure": "One Pd lies 0.11 Å along the normal and 0.43 Å sideways from a site of W, with 5 S at 2.33 (×4) and 2.48 Å and 6 W at 2.86 (×2), 3.27 (×2) and 3.59 (×2) Å. A site of S is empty, and around it W–W is 3.10 Å, against 3.16 Å in the perfect sheet. The two sites are 2.40 Å apart.", "largest_moments_μB": ["W 0.20", "W 0.18", "W 0.16", "W 0.16", "Pd 0.05"], "Bader_charges_e": ["Pd +0.25"], "one_electron_levels_in_the_gap_eV": {"HSE06": ["0.03: up, filled, 64% on W, 34% on S", "0.34: up, filled, 61% on W, 35% on S", "1.36: up, empty, 47% on W, 41% on S, 12% on Pd", "1.58: up, empty, 61% on W, 33% on S, 6% on Pd", "1.73: up, empty, 64% on S, 30% on Pd, 7% on W", "2.16: up, empty, 75% on W, 24% on S", "0.17: down, filled, 66% on W, 33% on S", "1.11: down, empty, 60% on W, 35% on S, 5% on Pd", "1.41: down, empty, 45% on W, 42% on S, 14% on Pd", "1.73: down, empty, 62% on W, 33% on S, 6% on Pd", "1.81: down, empty, 64% on S, 29% on Pd, 7% on W", "2.23: down, empty, 72% on W, 26% on S"], "r²SCAN+rVV10 with spin–orbit coupling": ["0.17: filled", "0.53: empty", "0.77: empty", "0.83: empty", "0.96 (×2): empty", "1.04: empty", "1.08: empty", "1.52: empty", "1.56: empty", "1.71: empty"]}, "charge_correction_eV": 0.78, "nearest_atoms": ["Pd 0.00 -1.13 -0.17", "S 0.00 1.00 -1.44", "S 1.71 -1.68 -1.65", "S -1.71 -1.68 -1.66", "S 1.63 -1.57 1.45", "S -1.63 -1.57 1.45", "W -1.55 2.11 -0.13", "W 1.55 2.11 -0.13", "W -1.65 -3.46 -0.05", "W 1.66 -3.45 -0.05", "S -3.06 1.15 1.48", "S 3.07 1.15 1.48", "S -1.53 3.83 1.52", "S 1.53 3.83 1.52", "W -3.24 -0.68 -0.08", "W 3.24 -0.68 -0.08", "S 0.00 -4.35 -1.58", "S 0.00 -4.30 1.51"]}, {"charge": 0, "method": "HSE06", "net_spin_μB": 0, "structure": "One Pd lies 0.11 Å along the normal and 0.51 Å sideways from a site of W, with 5 S at 2.33 (×4) and 2.47 Å and 4 W at 2.80 (×2) and 3.31 (×2) Å. A site of S is empty, and around it W–W is 3.19 Å, against 3.16 Å in the perfect sheet. The two sites are 2.40 Å apart.", "Bader_charges_e": ["Pd +0.27"], "one_electron_levels_in_the_gap_eV": {"HSE06": ["0.23: filled, 65% on W, 33% on S", "0.61: filled, 61% on W, 35% on S", "1.67: empty, 44% on W, 42% on S, 14% on Pd", "1.82: empty, 62% on W, 33% on S", "2.06: empty, 62% on S, 29% on Pd, 9% on W", "2.32: empty, 74% on W, 25% on S"], "r²SCAN+rVV10 with spin–orbit coupling": ["0.09 (×2): filled", "0.42 (×2): filled", "1.04 (×2): empty", "1.19 (×2): empty", "1.27 (×2): empty", "1.66 (×2): empty"]}, "nearest_atoms": ["Pd 0.00 -1.17 -0.15", "S 0.00 0.99 -1.36", "S 1.64 -1.52 1.44", "S -1.64 -1.52 1.44", "S -1.72 -1.64 -1.65", "S 1.72 -1.64 -1.65", "W 1.59 2.10 -0.12", "W -1.60 2.10 -0.12", "W 1.67 -3.41 -0.05", "W -1.67 -3.41 -0.05", "S 1.55 3.85 1.51", "S -1.55 3.85 1.51", "S 3.11 1.19 1.50", "S -3.11 1.19 1.50", "W -3.26 -0.60 -0.08", "W 3.26 -0.60 -0.08", "S 0.00 -4.30 -1.57", "S 0.00 -4.25 1.50"], "next_states_found": [{"higher_by_eV": {"HSE06": 0.26}, "net_spin_μB": 2, "structure": "One Pd lies 0.06 Å along the normal and 0.41 Å sideways from a site of W, with 5 S at 2.31 (×2), 2.34 (×2) and 2.65 Å and 6 W at 2.87 (×2), 3.25 (×2) and 3.58 (×2) Å. A site of S is empty, and around it W–W is 3.02 Å, against 3.16 Å in the perfect sheet. The two sites are 2.40 Å apart."}, {"higher_by_eV": {"HSE06": 0.28}, "net_spin_μB": 0, "structure": "One Pd lies 0.18 Å along the normal and 0.40 Å sideways from a site of W, with 4 S at 2.31, 2.34, 2.39 and 2.44 Å and 6 W at 2.83, 2.87, 3.19, 3.22, 3.51 and 3.56 Å. From it, that site's other neighbours are 1 S at 3.16 Å. A site of S is empty, and around it W–W is 3.02 Å, against 3.16 Å in the perfect sheet. The two sites are 2.40 Å apart."}]}, {"charge": -1, "method": "HSE06", "net_spin_μB": 1, "structure": "One Pd lies 0.26 Å along the normal and 0.46 Å sideways from a site of W, with 4 S at 2.29, 2.33, 2.42 and 2.61 Å and 5 W at 2.77, 2.91, 3.04, 3.40 and 3.49 Å. From it, that site's other neighbours are 1 S at 3.17 Å. A site of S is empty, and around it W–W is 3.02 Å, against 3.16 Å in the perfect sheet. The two sites are 2.40 Å apart.", "largest_moments_μB": ["W 0.29", "W 0.28", "S 0.25", "W -0.23", "W 0.16", "Pd 0.13"], "Bader_charges_e": ["Pd +0.10"], "one_electron_levels_in_the_gap_eV": {"HSE06": ["0.39: up, filled, 62% on S, 26% on W, 13% on Pd", "0.52: up, filled, 50% on W, 41% on S, 10% on Pd", "0.75: up, filled, 50% on W, 43% on S, 7% on Pd", "1.77: up, empty, 52% on W, 38% on S, 10% on Pd", "2.24: up, empty, 55% on W, 34% on S, 11% on Pd", "0.47: down, filled, 48% on S, 46% on W, 6% on Pd", "0.60: down, filled, 52% on S, 34% on W, 14% on Pd", "1.72: down, empty, 47% on W, 44% on S, 9% on Pd", "1.91: down, empty, 51% on W, 36% on S, 13% on Pd", "2.28: down, empty, 58% on W, 32% on S, 10% on Pd"], "r²SCAN+rVV10 with spin–orbit coupling": ["0.28: filled", "0.34 (×2): filled", "0.43: filled", "0.61: filled", "1.09: empty", "1.17: empty", "1.26: empty", "1.57: empty", "1.61: empty"]}, "charge_correction_eV": 0.8, "nearest_atoms": ["Pd 0.14 -0.73 0.19", "S -1.64 -1.92 1.32", "S -0.13 0.71 -1.57", "S 1.50 -2.00 1.59", "W 1.38 1.73 -0.10", "W -1.65 1.71 -0.14", "S 1.48 -2.08 -1.59", "S -1.90 -2.12 -1.80", "W 3.02 -1.11 0.01", "S -3.18 0.71 1.43", "S 2.92 0.76 1.51", "S -1.67 3.42 1.51", "S 1.38 3.45 1.53", "W -3.30 -1.13 -0.16", "W -1.74 -3.83 -0.13", "W 1.46 -3.85 -0.05", "S 3.01 0.73 -1.56"], "next_states_found": [{"higher_by_eV": {"HSE06": 0.08}, "net_spin_μB": 1, "structure": "One Pd lies 0.05 Å along the normal and 0.50 Å sideways from a site of W, with 5 S at 2.30 (×2), 2.34 (×2) and 2.65 Å and 4 W at 2.81 (×2) and 3.29 (×2) Å. A site of S is empty, and around it W–W is 3.09 Å, against 3.16 Å in the perfect sheet. The two sites are 2.40 Å apart."}, {"higher_by_eV": {"HSE06": 0.12}, "net_spin_μB": 1, "structure": "One Pd lies 0.38 Å along the normal and 0.43 Å sideways from a site of W, with 4 S at 2.25, 2.36 and 2.45 (×2) Å and 5 W at 2.81, 2.91, 3.04, 3.39 and 3.46 Å. From it, that site's other neighbours are 1 S at 3.19 Å. A site of S is empty, and around it W–W is 2.91 Å, against 3.16 Å in the perfect sheet. The two sites are 2.40 Å apart. The sheet bends by 0.1 Å across the cell."}]}, {"charge": -2, "method": "HSE06", "net_spin_μB": 0, "structure": "One Pd lies 0.33 Å along the normal and 0.48 Å sideways from a site of W, with 3 S at 2.29 and 2.35 (×2) Å and 4 W at 2.83 (×2) and 3.17 (×2) Å. From it, that site's other neighbours are 2 S at 3.00 Å. A site of S is empty, and around it W–W is 2.97 Å, against 3.16 Å in the perfect sheet. The two sites are 2.40 Å apart.", "Bader_charges_e": ["Pd +0.10"], "one_electron_levels_in_the_gap_eV": {"HSE06": ["0.71: filled, 54% on W, 32% on S, 15% on Pd", "0.78: filled, 76% on S, 15% on W, 10% on Pd", "1.07: filled, 51% on W, 44% on S, 5% on Pd", "2.05: empty, 50% on W, 39% on S, 11% on Pd", "2.31: empty, 63% on W, 28% on S, 8% on Pd"], "r²SCAN+rVV10 with spin–orbit coupling": ["0.54 (×2): filled", "0.60 (×2): filled", "0.92 (×2): filled", "1.40 (×2): empty", "1.68 (×2): empty"]}, "charge_correction_eV": 3.17, "nearest_atoms": ["Pd 0.00 -0.67 0.25", "S 1.52 -2.03 1.43", "S -1.51 -2.03 1.43", "S 0.00 0.70 -1.59", "W -1.48 1.70 -0.13", "W 1.49 1.70 -0.13", "S -1.69 -2.18 -1.73", "S 1.70 -2.18 -1.73", "S 3.02 0.67 1.45", "S -3.01 0.67 1.45", "W -3.11 -1.20 -0.08", "W 3.12 -1.20 -0.09", "S 1.51 3.40 1.51", "S -1.51 3.40 1.51", "W 1.56 -3.94 -0.10", "W -1.56 -3.94 -0.09"], "next_states_found": [{"higher_by_eV": {"HSE06": 0.1}, "net_spin_μB": 0, "structure": "One Pd lies 0.43 Å along the normal and 0.51 Å sideways from a site of W, with 4 S at 2.25, 2.38, 2.41 and 2.43 Å and 5 W at 2.75, 2.89, 2.98, 3.45 and 3.51 Å. From it, that site's other neighbours are 1 S at 3.27 Å. A site of S is empty, and around it W–W is 2.88 Å, against 3.16 Å in the perfect sheet. The two sites are 2.40 Å apart. The sheet bends by 0.2 Å across the cell."}, {"higher_by_eV": {"HSE06": 0.15}, "net_spin_μB": 2, "structure": "One Pd lies 0.25 Å along the normal and 0.51 Å sideways from a site of W, with 4 S at 2.28, 2.34, 2.50 and 2.54 Å and 5 W at 2.74, 2.86, 3.08, 3.40 and 3.57 Å. From it, that site's other neighbours are 1 S at 3.18 Å. A site of S is empty, and around it W–W is 3.10 Å, against 3.16 Å in the perfect sheet. The two sites are 2.40 Å apart."}]}], "lowest_neutral_shapes_of_the_search": [{"method": "r²SCAN+rVV10, roughly, in the small cell", "above_the_lowest_eV": 0.0, "net_spin_μB": 0, "structure": "One Pd lies 0.10 Å along the normal and 0.52 Å sideways from a site of W, with 5 S at 2.33 (×3), 2.34 and 2.47 Å and 4 W at 2.80 (×2) and 3.31 (×2) Å. A site of S is empty, and around it W–W is 3.18 Å, against 3.17 Å in the perfect sheet. The two sites are 2.40 Å apart."}, {"method": "r²SCAN+rVV10, roughly, in the small cell", "above_the_lowest_eV": 0.19, "net_spin_μB": 0, "structure": "One Pd lies 0.22 Å along the normal and 0.46 Å sideways from a site of W, with 4 S at 2.31, 2.35, 2.40 and 2.46 Å and 6 W at 2.79, 2.85, 3.17, 3.30 and 3.59 (×2) Å. From it, that site's other neighbours are 1 S at 3.19 Å. A site of S is empty, and around it W–W is 3.06 Å, against 3.17 Å in the perfect sheet. The two sites are 2.40 Å apart."}, {"method": "r²SCAN+rVV10, roughly, in the small cell", "above_the_lowest_eV": 0.33, "net_spin_μB": 0, "structure": "One Pd lies 0.23 Å along the normal and 0.25 Å sideways from a site of W, with 5 S at 2.29, 2.37 (×2), 2.75 and 2.90 Å and 6 W at 2.94, 3.02, 3.13, 3.28, 3.37 and 3.44 Å. A site of S is empty, and around it W–W is 3.02 Å, against 3.17 Å in the perfect sheet. The two sites are 2.40 Å apart."}, {"method": "r²SCAN+rVV10, roughly, in the small cell", "above_the_lowest_eV": 1.37, "net_spin_μB": 0, "structure": "One S lies 1.39 Å from the sheet's middle plane, in a hollow, with 1 Pd at 2.30 Å and 2 W at 2.52 Å. One Pd lies 0.20 Å along the normal and 0.37 Å sideways from a site of W, with 5 S at 2.30 (×2), 2.35 and 2.38 (×2) Å and 6 W at 2.92 (×2), 3.21 (×2) and 3.53 (×2) Å. A site of S is empty, and around it W–W is 3.27 Å, against 3.17 Å in the perfect sheet. A site of S is empty, and around it W–W is 3.27 Å, against 3.17 Å in the perfect sheet."}], "run_times": ["r²SCAN+rVV10 single point in our DFT code (48 atoms): 13 s on 4 vCPUs (AMD EPYC).", "r²SCAN+rVV10 rough relaxations of the search, up to eight in turn, in our DFT code, 21 runs (47 atoms): 31 to 943 s each on 4 vCPUs (AMD EPYC 9755).", "relaxations with a learned potential, and not DFT (47 atoms): 10 s on one shared H100.", "r²SCAN+rVV10 single point in our DFT code, 7 runs (107 to 108 atoms): 21 to 109 s each on 16 vCPUs (AMD EPYC, AMD EPYC 9755, Intel Xeon 6975P-C).", "r²SCAN+rVV10 relaxation in our DFT code, 17 runs (107 atoms): 78 to 407 s each on 16 vCPUs (AMD EPYC 9755, Intel Xeon 6975P-C).", "HSE06 single point in our DFT code (108 atoms): 15 s on one H200.", "HSE06 relaxation in our DFT code, 19 runs (107 atoms): 12 to 47 s each on one H100.", "HSE06 search for a lower electronic state in our DFT code, 7 runs (107 atoms): 37 to 81 s each on one H100.", "r²SCAN+rVV10 search for a lower electronic state in our DFT code, 6 runs (107 atoms): 303 to 597 s each on 16 vCPUs (AMD EPYC 9755).", "screened hybrid single point in our DFT code (108 atoms): 20 s on one H200.", "screened hybrid single point with a search for a lower electronic state in our DFT code, 5 runs (107 atoms): 33 to 104 s each on one H100.", "rev-vdW-DF2 single point in our DFT code (108 atoms): 19 s on 16 vCPUs (AMD EPYC).", "rev-vdW-DF2 relaxation with a search for a lower electronic state in our DFT code, 5 runs (107 atoms): 67 to 272 s each on 16 vCPUs (AMD EPYC 9755, Intel Xeon 6975P-C).", "r²SCAN+rVV10 spin–orbit single point in our DFT code (108 atoms): 9 s on one H200.", "r²SCAN+rVV10 spin–orbit single point with a search for a lower electronic state in our DFT code, 5 runs (107 atoms): 15 to 38 s each on one H100."]}